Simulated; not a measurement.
{"formula": "Ag2CuMgCl6", "space_group": "P1", "property": "effective masses", "method": {"name": "r²SCAN without spin–orbit coupling or phonons, as the bare bands' conductivity masses, averaged over each edge's carriers at 300 K", "program": "The DFT code and BoltzTraP2 26.3.1"}, "notes": ["A carrier's mass is the harmonic mean over directions.", "The distance to the next band is the least at one k-point, among the states within 0.1 eV of the edge.", "The moments are held in their order, which a real crystal may have lost at 300 K. Another order, even of nearly the same energy, can halve or double a heavy mass.", "Values are capped at 50 mₑ. A heavier mass is only rough, and the interpolation's noise can make it far too light.", "The remaining notes are on the crystal's structure and ground state.", "r²SCAN binds monovalent Cu in halides too weakly against divalent Cu and the metal, by 0.3 to 0.5 eV for each Cu atom in our tests against measurement. So it makes the real CuCl, CuBr and CuI unstable, and halides with less Cu too stable.", "r²SCAN can choose the wrong magnetic order, or give one to a crystal that really has none."], "caution": "Some of these results are doubtful; see the notes after them.", "values": {"electron_mass_mₑ": 20, "electron_masses_by_direction_mₑ": {"at 12° from [1−11]": 8.2, "at 16° from b": "over 50", "at 19° from the normal to the ab plane": "over 50"}, "electron_density_of_states_mass_mₑ": 14, "effective_density_of_conduction_states_at_300_K_per_cm3": 1.3e+21, "distance_to_the_next_conduction_band_of_its_spin_eV": 2.85, "hole_mass_mₑ": 9.6, "hole_masses_by_direction_mₑ": {"at 13° from [1−1−1]": 6.8, "at 26° from the normal to the ab plane": 9.4, "at 26° from [110]": 17}, "hole_density_of_states_mass_mₑ": 11, "effective_density_of_valence_states_at_300_K_per_cm3": 9.7e+20, "distance_to_the_next_valence_band_of_its_spin_eV": 0.01}, "structure": {"cell": {"a": 6.425, "b": 6.644, "c": 6.579, "alpha": 62.9, "beta": 63.15, "gamma": 90.09}, "sites": [["Ag", "1a", 0, 0, 0], ["Ag", "1a", 0.4863, 0.4949, 0.0175], ["Cu", "1a", 0.2754, 0.8498, 0.4536], ["Mg", "1a", 0.7763, 0.3504, 0.4511], ["Cl", "1a", 0.0443, 0.0971, 0.3204], ["Cl", "1a", 0.1611, 0.6197, 0.3248], ["Cl", "1a", 0.3981, 0.1013, 0.5574], ["Cl", "1a", 0.5173, 0.6196, 0.568], ["Cl", "1a", 0.6615, 0.1353, 0.9133], ["Cl", "1a", 0.8922, 0.5987, -0.0136]], "relaxed_in": "r²SCAN", "starting_structure": "a calculated one from the Alexandria database"}, "ground_state": {"method": "r²SCAN", "program": "dft", "energy_above_hull_meV_per_atom": 56, "magnetic_order": "antiferromagnetic"}, "notes_on_the_results": {"notes": ["Electrons: 8.22 mₑ at 12° from [1−11], 52 at 16° from b and 96 at 19° from the normal to the ab plane, with a harmonic mean of 19.8. Their density-of-states mass, with all bands and valleys, is 14.0 mₑ. At the edge's own wavevector, the next band of its spin lies 4.67 eV higher. Among the states within 0.1 eV of the edge, that vertical distance falls to about 2.85 eV.", "The gap of these bands, 0.59 eV, is well under HSE06's, 1.94, but HSE06 can overstate the gaps of such compounds, so either may be the nearer.", "The magnetic cell is twice as large as the crystal's primitive cell. That folds the bands, so the next band can be the same one, brought from another wavevector.", "A check of the slopes at some points suggests that the interpolation makes the holes about 8% too heavy.", "The remaining notes are on the crystal's structure and ground state.", "Without a U, the gap in r²SCAN of a compound with moments on an open d shell can be several times too narrow."], "on_the_method": {"known_error": "We have no test on magnets or on bands as narrow as its electrons' and holes', whose masses depend strongly on the functional, and whose real carriers often hop as small polarons."}}, "run_times": {"this_property": ["r²SCAN single point with band energies, 6 runs (20 atoms, 96 k-points, spin-polarised): from 38 s (bands at 71 k-points) to 6.3 min (bands at 320 k-points) on 16 vCPUs, summing to 16 min.", "BoltzTraP2, band interpolation and Boltzmann transport (20 atoms, 18 bands, 357 irreducible k-points): 8 s on 4 vCPUs (Intel Xeon).", "Together these used 4.3 vCPU-hours."]}}